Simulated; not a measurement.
{"formula": "ScAg2In", "space_group": "Fm-3m", "property": "orbital make-up of the electronic states", "method": {"name": "r²SCAN, with Löwdin's projections of the states", "program": "our DFT code", "known_error": "In our tests on 61 crystals, our DFT code and VASP agreed within 0.05 eV on a centre and 1 point on a share nine times in ten, but another choice of orbitals often changes a share by 10 to 60% of itself, and typically moves a centre by 0.1 eV, or by 0.3 for an early metal's d and 0.7 for a metal's p."}, "notes": ["Our DFT code projects the states on free atoms' orbitals, made orthogonal by Löwdin's method, and our own script averages over energy, so counts and shares are approximate.", "A shell's centre is the mean energy of the middle 80% of its filled states, over all its element's atoms, and its marks are the means around their 10% and 90% points. Its count includes its share of the bonds, so a formally empty shell has one too.", "Energies are from the Fermi level, and states are counted down to −12 eV, or −17 for Sc 3d, In 5s and In 5p. A shell may have gaps between its marks, so its centre is a mean and needn't be a level. Weight in a distant band can pull a mark far out, and the centre too.", "Densities of states are of both spins, and are converged to about 5%, except beside narrow peaks and in dips. Those at the Fermi level are averaged over about 0.1 eV, so beside a steep edge they take in its tail.", "The rest of the states lies in shells that aren't named, such as most elements' outer s, or in no orbital, as between the atoms. Most metals' empty p shells aren't projected on, so their neighbours' counts and shares take in part of that weight.", "The d shell of Sc is wide enough to take in part of the neighbours' states, so its weight in the filled states and at the Fermi level can be too high.", "These states are calculated without spin–orbit coupling, which would split In 5p."], "structure": {"cell": {"a": 6.739}, "sites": [["Sc", "4a", 0, 0, 0], ["Ag", "8c", 0.25, 0.25, 0.25], ["In", "4b", 0.5, 0.5, 0.5]], "relaxed_in": "r²SCAN", "starting_structure": "a measured one from the Crystallography Open Database"}, "values": {"filled_shells": {"Sc 3d": {"electrons_per_atom": 1.9, "centre_eV": -1.93, "lower_mark_eV": -5.9, "upper_mark_eV": -0.2}, "Ag 4d": {"electrons_per_atom": 9.7, "centre_eV": -5.4, "lower_mark_eV": -6.0, "upper_mark_eV": -4.6}, "In 5s": {"electrons_per_atom": 1.3, "centre_eV": -6.27, "lower_mark_eV": -8.1, "upper_mark_eV": -2.1}, "In 5p": {"electrons_per_atom": 2.9, "centre_eV": -2.77, "lower_mark_eV": -6.0, "upper_mark_eV": -0.6}}, "states_at_the_fermi_level_per_eV_per_atom": 0.38, "mean_states_per_eV_per_atom_in_ranges_from_the_fermi_level": {"−1.5 to 0 eV": 0.45, "−0.3 to 0 eV": 0.4, "0 to 0.3 eV": 0.32, "0 to 1.5 eV": 0.38}, "shares_at_the_fermi_level_percent": {"Sc 3d": 60, "In 5p": 19, "Ag 4d": 6, "In 5s": 1, "the rest": 14}, "states_at_the_fermi_level_per_eV_per_atom_of_its_element": {"Sc 3d": 0.9, "Ag 4d": 0.047, "In 5s": 0.02, "In 5p": 0.29}}, "ground_state": {"method": "r²SCAN", "program": "our DFT code", "energy_above_hull_meV_per_atom": 0, "magnetic_order": "none"}, "notes_on_the_results": {"notes": ["Within 1.5 eV of the Fermi level the density of states, per eV and atom and averaged over about 0.1 eV, is highest (0.97) at the upper end of that range. Within 1.5 eV of the Fermi level it is lowest (0.25) at +0.45 eV."]}, "run_times": {"this_property": ["Our DFT code, r²SCAN single point with density of states (4 atoms, 9×9×9 k-mesh, 17×17×17 k-mesh for the density of states): 11 s on 4 vCPUs (Intel Xeon)."]}}